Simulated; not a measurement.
{"formula": "V3O4F2", "space_group": "Pc", "property": "magnetic ground state among collinear orders", "method": {"name": "r²SCAN+U (U = 1 eV on V)", "program": "dft", "known_error": "On oxides and halides with a U in our tests, it told rightly whether a magnet has a net moment or is an antiferromagnet in 158 of 184, missed measured ordered moments by 0.3 μB on average, and gave an order to 10 of 11 that really have none. Its competing phases and elements may have used any of our builds. Put on one zero, their energies agreed within 0.13 meV per atom in nine of ten, but about one magnetic run in fifty ended in another state."}, "notes": ["The moments are spins alone, and a site's is that within a sphere whose radius is about 0.4 of its atom's shortest bond.", "A label such as V3 counts that element's sites, in the structure's order.", "In our tests on oxides, the gap in r²SCAN with a U missed measured ones by 0.5 eV on average, and was about as often too wide as too narrow.", "With a U, an order of the d orbitals can distort a crystal far more than it really does."], "caution": "Some of these results are doubtful; see the notes after them.", "values": {"magnetic_order": "ferromagnetic", "kind_of_order_is_decided_in_this_method": true, "net_moment_μB_per_formula_unit": 5.0, "magnetisation_T": 0.61, "site_moments_μB": {"V3": 1.48, "V1": 0.99, "V2": 1.46, "O2": -0.06, "O4": -0.06, "O1": -0.09, "O3": -0.07}, "list_of_orders": [{"order": "parallel spins", "energy_meV_per_magnetic_atom": 0}, {"order": "spins opposed in none of the V1–V2 pairs at 2.88 Å, none of the V1–V3 pairs at 3.12 Å, none of the V2–V3 pairs at 3.15 Å, none of the V1–V2 pairs at 3.42 Å, all of the V2–V3 pairs at 3.50 Å, none of the V1–V3 pairs at 3.52 Å and all at 3.59 Å", "energy_meV_per_magnetic_atom": 21}, {"order": "spins opposed in none of the V1–V2 pairs at 2.88 Å, all of the V1–V3 pairs at 3.12 Å, all of the V2–V3 pairs at 3.15 Å, all of the V1–V2 pairs at 3.42 Å, none of the V2–V3 pairs at 3.50 Å, none of the V1–V3 pairs at 3.52 Å and none at 3.59 Å", "energy_meV_per_magnetic_atom": 24}, {"order": "spins opposed in all of the V1–V2 pairs at 2.88 Å, all of the V1–V3 pairs at 3.12 Å, none of the V2–V3 pairs at 3.15 Å, none of the V1–V2 pairs at 3.42 Å, none of the V2–V3 pairs at 3.50 Å, none of the V1–V3 pairs at 3.52 Å and all at 3.59 Å", "energy_meV_per_magnetic_atom": 37}]}, "structure": {"cell": {"a": 4.548, "b": 4.579, "c": 10.166, "beta": 115.96}, "sites": [["V", "2a", 0, 0.2042, 0], ["V", "2a", 0.3128, 0.2236, 0.3154], ["V", "2a", 0.6209, 0.2489, 0.6596], ["O", "2a", 0.2681, 0.058, 0.4874], ["O", "2a", 0.3288, 0.4351, 0.1533], ["O", "2a", 0.6121, 0.0703, 0.827], ["O", "2a", 0.9359, 0.0373, 0.1522], ["F", "2a", 0.0081, 0.4563, 0.8292], ["F", "2a", 0.6752, 0.4528, 0.488]], "relaxed_in": "r²SCAN+U (U = 1 eV on V)", "starting_structure": "a calculated one from the Materials Project"}, "ground_state": {"method": "r²SCAN+U", "program": "dft", "energy_above_hull_meV_per_atom": 2}, "notes_on_the_results": {"notes": ["By their coarse meshes of k-points, the list's energies can be several meV off.", "The crystal's relaxation began in space group Pmn2_1 with 18 atoms in the primitive cell, and didn't keep that symmetry.", "This is the lowest state found from 34 collinear starts. The list's distances and energies, per V, are from rougher runs with fewer k-points, on the structure relaxed from parallel spins. With the two compared states relaxed and with the full k-points, the best other state of short period (spins opposed in all of the V1–V2 pairs at 2.88 Å, all of V1–V3 at 3.12 Å, all of V2–V3 at 3.15 Å, none of V1–V2 at 3.42 Å, none of V2–V3 at 3.50 Å, none of V1–V3 at 3.52 Å and all at 3.59 Å) lies 36 meV per V higher. An order that turns over less often, as with two layers up and two down, or unevenly, as with one spin in four, lies closer to parallel spins, at +21 meV per V in the rougher runs, but isn't counted as the best other state. At least one more order whose period is longer than the shortest in its direction lies closer too, and isn't counted either. The list leaves out further states, from +33 up.", "The electrons with a U may settle in several states, and this is the lowest that a search found in this cell. The orbitals with a U have less symmetry than the starting structure, and the atoms were free to follow. A run that starts from free atoms' orbitals, with high parallel spins, ends instead in a metal. That lies 3 meV per atom above the lowest state that a search of the orbitals finds, with both on a starting guess that a learned potential had relaxed and DFT hadn't."]}}